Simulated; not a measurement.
{"formula": "K3Ho2ErSe6", "space_group": "C2/m", "property": "band gap", "method": {"name": "HSE06, without phonons or spin–orbit coupling", "program": "our DFT code", "known_error": "In our tests on six semiconductors with 4f electrons in the core, HSE06's gap was narrower than the measured one, mostly an edge of absorption, by 0.35 eV on average and by up to 0.6."}, "notes": ["HSE06's band edges were sought on its k-mesh, at points where the ground state's bands lie at or near their edges, and where its own levels pointed to a narrower gap. So a place that symmetry doesn't fix is usually taken from those bands, and is only rough.", "Real 4f levels can lie within the gap, and absorb light below it.", "Coordinates of k are in the reciprocal axes of the conventional cell.", "The remaining notes are on the crystal's structure and ground state.", "Ho and Er are calculated as trivalent, with their 4f electrons held in the core, so those moments and levels are left out. Their PAW files are pslibrary's, regenerated with an added f projector that was set by agreement with VASP."], "values": {"band_gap_eV": 2.73, "gap_type": "indirect", "valence_top_at": "Γ", "conduction_bottom_at": "zone-boundary point k = (0, 1, 0)", "least_direct_gap_eV": 3.3, "least_direct_gap_at": "near k = (0, 0.85, 0)"}, "structure": {"cell": {"a": 7.173, "b": 12.423, "c": 7.919, "beta": 107.58}, "sites": [["K", "2a", 0, 0, 0], ["K", "4g", 0, 0.3331, 0], ["Ho", "4h", 0, 0.1666, 0.5], ["Er", "2d", 0, 0.5, 0.5], ["Se", "4i", 0.2366, 0, 0.7064], ["Se", "8j", 0.235, 0.3338, 0.7063]], "relaxed_in": "r²SCAN+rVV10", "starting_structure": "a calculated one from the Alexandria database"}, "ground_state": {"method": "r²SCAN+rVV10", "program": "our DFT code", "energy_above_hull_meV_per_atom": 0, "band_gap_eV": 2.26, "magnetic_order_without_4f_moments": "none"}, "run_times": {"this_property": ["Our DFT code, HSE06 single point with band energies (12 atoms, 30 k-points, bands at 6 k-points): 5.2 min on 16 vCPUs (Intel Xeon)."]}}